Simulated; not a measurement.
{"formula": "KBePO4", "space_group": "Pna2_1", "property": "point defect", "of": {"defect": "C on O's site", "site": ["O", "4a", 0.009, 0.5914, 0.0126]}, "method": {"name": "r²SCAN supercell at one k-point, searched from several starting structures in PBEsol, relaxed in VASP, given its energies by single points in our DFT code, corrected for its size, and set against HSE06's band edges", "program": "VASP 6.6.1 for the supercells' structures, with our DFT code for their energies, our DFT code for the band edges and the permittivity, and pydefect 0.10.1 for the correction", "known_error": "Twenty-four acceptors' levels were 0.26 eV from measured ones on average, and mostly too deep; formation energies were 0.5 eV off for Schottky and Frenkel pairs, nearly all in halides, and a like calculation of neutral oxygen vacancies was 0.8 eV off. All those tests but the oxygen vacancies' had VASP's energies for the supercells, and not our DFT code's. The cells weren't relaxed again in our DFT code, which would usually change the energies only slightly. A capture's relaxation and emission peak are more sensitive to that."}, "notes": ["The remaining notes are on the crystal's structure and ground state.", "The gap in r²SCAN is typically 20 to 30% too narrow, by our tests."], "caution": "Some of these results are doubtful; see the notes after them.", "structure": {"cell": {"a": 8.342, "b": 8.503, "c": 4.93}, "sites": [["K", "4a", 0.0019, 0.2133, 0], ["Be", "4a", 0.1836, 0.4113, 0.5112], ["P", "4a", 0.191, 0.5813, 0.0126], ["O", "4a", 0.009, 0.5914, 0.0126], ["O", "4a", 0.241, 0.2388, 0.6096], ["O", "4a", 0.2474, 0.043, 0.2255], ["O", "4a", 0.2486, 0.4513, 0.2085]], "relaxed_in": "r²SCAN", "starting_structure": "a measured one from the Crystallography Open Database"}, "values": {"host_band_gap_eV": 7.21, "stable_charges": [2, 1, 0, -1, -2], "transition_levels": [{"charges": "+2/+1", "above_valence_band_eV": 1.73, "below_conduction_band_eV": 5.48}, {"charges": "+1/0", "above_valence_band_eV": 3.98, "below_conduction_band_eV": 3.22}, {"charges": "0/-1", "above_valence_band_eV": 4.28, "below_conduction_band_eV": 2.92}, {"charges": "-1/-2", "above_valence_band_eV": 6.02, "below_conduction_band_eV": 1.18}], "formation_energy_with_fermi_level_at_valence_band_top_eV": {"+2": null, "+1": null, "0": 4.57, "-1": 8.85, "-2": 14.87}, "formation_energy_with_fermi_level_in_mid_gap_eV": 4.19, "growth_for_these_energies": {"favours_the_defect": "most", "chemical_potentials_from_elements_at_0_K_eV": {"C": 0.0, "O": -3.85}, "in_equilibrium_with": ["elemental C", "solid BeO from the Materials Project", "solid K₃P₇ (structure by analogy)", "solid K₃PO₄ from the Materials Project"]}, "unpaired_electrons": {"+2": null, "+1": null, "0": 0, "-1": 1, "-2": 0}}, "ground_state": {"method": "r²SCAN", "program": "our DFT code", "energy_above_hull_meV_per_atom": 0, "magnetic_order": "none"}, "notes_on_the_results": {"notes": ["Charges from +2 to −2 were calculated, in a supercell of 56 atoms whose images lie 9.7 Å apart. There, at one mean-value k-point, away from Γ, VASP relaxed 17 defect structures with PBEsol, and then, with r²SCAN, the best at each charge that the defect held. A relaxation stops, often at its first step in the second functional, once it is predicted to gain under 4 meV more in the first or 8 meV in the second, and that gain is counted. One that runs out of steps may have up to 50 meV left. The size correction (after Kumagai and Oba) uses a static permittivity of 6.0 to 7.0 by axis. Of three sites it is on the one that is lowest at a charge of −2, by 0.04 and 0.22 eV in PBEsol. Its other charges were started only there, and on another site its levels may differ. Of the four sites that O has, only three were calculated.", "Aligned by the mean electrostatic potential, HSE06's valence-band top lies 0.86 eV below r²SCAN's, and its conduction-band bottom 0.28 eV above r²SCAN's, whose gap is 6.08 eV with the supercell's settings. Unless it is said below, a deep level stays put while those edges move, so its depth changes by that edge's shift.", "The formation energies and levels are from single points in our DFT code with r²SCAN, at the same k-point, on the structures that VASP relaxed: the perfect cell's and the defect's at charges of +2, +1, 0, −1 and −2. The elements' energies are our DFT code's too, as the chemical potentials are. The structures, the spins, the orbitals that decide which states count and the relaxation that follows a capture are VASP's. So are r²SCAN's own gap and band edges above, and the energy by which the perfect crystal traps a carrier, which therefore compares only roughly with the energies here.", "At a charge of −2, it has 1 P at 1.59 Å and 1 Be at 1.66 Å, where O had 1 P at 1.52 Å and 1 Be at 1.61 Å, and lies 0.4 Å off the site, and 2 O atoms have moved 0.6 to 0.7 Å off their sites. At a charge of −1, with one unpaired electron and 67% of the atoms' spin on one C, it has 1 P at 1.66 Å and 1 Be at 1.72 Å, where O had 1 P at 1.52 Å and 1 Be at 1.61 Å, and lies 0.4 Å off the site. At a charge of 0, it has 1 O at 1.60 Å, 1 P at 1.70 Å and 1 Be at 1.74 Å, where O had 1 P at 1.52 Å and 1 Be at 1.61 Å, and lies 0.6 Å off the site. At a charge of +1, with one unpaired electron and 66% of the atoms' spin on one C, it has 1 O at 1.45 Å and 1 Be at 1.80 Å, where O had 1 P at 1.52 Å and 1 Be at 1.61 Å (of which 1 P is now 1.78 Å away), and lies 0.7 Å off the site, and one O atom has moved 0.8 Å towards the defect's site. At a charge of +2, it has 1 O at 1.31 Å, where O had 1 P at 1.52 Å and 1 Be at 1.61 Å (of which 1 Be is now 1.86 Å away and 1 P is now 1.85 Å away), and lies 0.8 Å off the site, and one O atom has moved 0.9 Å towards the defect's site.", "O₂ is taken as no richer than at 1000 K and 1 bar, and all else is at 0 K. With the Fermi level near enough to the valence-band top its energy is below zero, so it would form until it had pushed the Fermi level back.", "Only the nearest neighbours are listed, so longer bonds may be left out. HSE06 often makes so wide a gap too narrow, by a few tenths of an eV or, in the widest, by over 2 eV, so levels may lie further from one edge or both than is given, and one just inside the true gap may be missed. The edges' error also passes into the formation energies of charged states, and of those with a shallow or localised carrier.", "With two or more holes, this defect may have a lower structure than the search found, since the atoms around it can then bond or move in more ways than were tried. So the values that this is likeliest to change aren't given, and the others are for the structures that were found."]}, "run_times": {"this_property": ["Our DFT code, r²SCAN single point (28 atoms, 24 k-points): 12 s on 4 vCPUs (AMD EPYC).", "Our DFT code, HSE06 single point (28 atoms, 16 k-points): 62 s on 16 vCPUs (AMD EPYC).", "Our DFT code, r²SCAN single point with band energies (28 atoms, 54 k-points, bands at 4 k-points): 21 s on 4 vCPUs (AMD EPYC).", "Our DFT code, r²SCAN DFPT Γ-point phonons, permittivity and Born charges with their ground state (28 atoms, 24 k-points, further k-points of its own for the field's response): 67 s on 16 vCPUs (AMD EPYC).", "pydefect, finite-size charge corrections, 20 runs: 2 to 3 s each on 4 vCPUs (AMD EPYC), summing to 51 s.", "Our DFT code, r²SCAN single point, 6 runs (56 atoms, 1 k-point): from 11 s (charged cell) to 22 s (spin-polarised, charged cell) on 4 vCPUs (Intel Xeon), summing to 98 s.", "Its runs, timed or not, include those on the perfect crystal, and any on an element, but not those behind its hull of competing phases."]}}